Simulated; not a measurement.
{"formula": "DyAl3", "space_group": "Pm-3m", "property": "plasma frequency and Fermi velocity", "method": {"name": "r²SCAN", "program": "Our DFT code and BoltzTraP2 26.3.1", "known_error": "In our tests on 28 metals, its plasma frequencies missed the measured ones by 13% in the median and were mostly too high, most of all in the magnets Fe and FeSn, at 1.7 and 2.6 times the measured."}, "notes": ["BoltzTraP2 interpolated the bands from 110 irreducible k-points. The sums over the Fermi surface are at 300 K, without spin–orbit coupling. The plasma frequency is Drude's, unscreened. All electrons are taken to have one mean free path λ, which isn't calculated. Correlations that make electrons heavier are left out.", "The remaining notes are on the crystal's structure and ground state.", "Dy is calculated as trivalent, with its 4f electrons held in the core, so their moment and levels are left out. Its PAW file is pslibrary's, regenerated with an added f projector that was set by agreement with VASP."], "caution": "The crystal's structure or ground state is in some doubt; see the notes after the results.", "structure": {"cell": {"a": 4.232}, "sites": [["Dy", "1a", 0, 0, 0], ["Al", "3c", 0, 0.5, 0.5]], "relaxed_in": "r²SCAN", "starting_structure": "a calculated one from the Materials Project"}, "values": {"plasma_frequency_eV": 6.13, "rms_fermi_velocity_1e5_m_per_s": 10.3, "resistivity_times_mean_free_path_1e-16_ohm_m2": 14.1}, "ground_state": {"method": "r²SCAN", "program": "our DFT code", "energy_above_hull_meV_per_atom": 16, "magnetic_order_without_4f_moments": "none"}, "notes_on_the_results": {"notes": ["On their own k-mesh, these sums have 0.26 states per eV and atom at the Fermi level.", "The remaining notes are on the crystal's structure and ground state.", "The crystal lies 16 meV per atom above another structure of this formula, one from the Materials Project in space group P6_3/mmc."]}, "run_times": {"this_property": ["Our DFT code, r²SCAN single point with band energies, 3 runs (4 atoms, 9×9×9 k-mesh): from 6 s (bands at 56 k-points) to 9 s (bands at 320 k-points) on 4 vCPUs (AMD EPYC), summing to 21 s.", "BoltzTraP2, band interpolation and Boltzmann transport, 2 runs (4 atoms, 2 bands): 9 s (110 irreducible k-points) and 10 s (56 irreducible k-points) on 4 vCPUs (AMD EPYC).", "Together these used 2.7 vCPU-minutes."]}}